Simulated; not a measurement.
{"formula": "IrAl6Ge2", "space_group": "P-62m", "property": "optical response and colour of a metal", "method": {"name": "r²SCAN", "program": "dft", "known_error": "In our tests on 21 metals, its reflectance near 633 nm missed the measured one by 4 percentage points in the median, but by 19 to 28 in copper, TiN and AuAl₂, and in an earlier test by 38 in VN."}, "notes": ["The spectrum is that of independent particles, without local fields or spin–orbit coupling. The free electrons' damping isn't calculated, but taken as 0.1 eV. The transitions between bands are smeared by 0.1 eV, and their lifetimes, which would smooth peaks and dips, are left out.", "A reflectance is a flat surface's at normal incidence, and the colour is that of its mirror reflection in daylight. They and ε are means over polarisations. The film is free-standing and has that mean ε, and the sunlight is AM1.5G. The sphere is far smaller than the wavelength, and a value for a range is a mean over photon energy.", "The lowest plasmon is taken as the first energy at which ε₁ rises through zero with an ε₂ under 2, or under 5 if that zero is sharp. The strongest peak of energy loss can lie far higher. Over 8 eV ε₁ often grazes zero, so the plasmon can be many eV wide, and another zero could have counted. Its energy hasn't been tested against measurement."], "values": {"unscreened_plasma_energy_of_free_electrons_eV": 5.11, "least_unscreened_plasma_energy_over_polarisations_eV": 4.08, "polarisation_of_plasmon_and_onset": "along c", "lowest_plasmon_eV": 17.9, "interband_onset_eV": null, "reflectance_percent": {"450 nm": 65, "550 nm": 62, "633 nm": 60, "650 nm": 59}, "permittivity_at_633_nm": {"ε1": 16, "ε2": 36}, "interband_ε2": {"0.5 eV": 19, "0.75 eV": 34, "1 eV": 33, "1.25 eV": 21, "1.5 eV": 22, "2 eV": 36, "3 eV": 30, "5 eV": 7.4}, "colour_CIELAB": {"L*": 83, "a*": 0, "b*": -3, "C*": 3}, "sunlight_absorbed_by_an_opaque_piece_percent": 40, "daylight_through_a_10_nm_film_percent": 10, "width_of_hyperbolic_range_eV": 0.0, "absorption_of_a_small_sphere_in_water_um2_per_um3": {"400 to 700 nm": 7.0, "700 to 1350 nm": 4.0}, "mean_interband_ε2_from_800_to_2500_nm": 27}, "structure": {"cell": {"a": 6.721, "c": 3.801}, "sites": [["Ir", "1a", 0, 0, 0], ["Al", "3f", 0.3784, 0, 0], ["Al", "3g", 0.7482, 0, 0.5], ["Ge", "2d", "1/3", "2/3", 0.5]], "relaxed_in": "r²SCAN", "starting_structure": "a calculated one from the Alexandria database"}, "ground_state": {"method": "r²SCAN", "program": "dft", "energy_above_hull_meV_per_atom": 72, "magnetic_order": "none"}, "notes_on_the_results": {"notes": ["The free electrons' plasma energy is 5.11 eV (4.1 across c and 6.7 along c). The plasmon is given for light polarised along c, where the crystal conducts best. That polarisation's ε₁ first rises through zero at 1.18 eV, but with an ε₂ of 24 that is too damped to count as a plasmon. The lowest zero that is sharp, or has little loss, is the plasmon at 17.90 eV.", "Up to 8 eV, the mean ε₂ of the transitions between bands has local peaks of 37 at 0.9 eV and 38 at 2.4 eV. For light polarised along c, the ε₂ of the transitions between bands is already over 1 at 0.3 eV, the lowest energy that is looked at, so no onset is given. A clear window, in which it stays under 1 just above the plasmon, is looked for only where the plasmon lies under 5 eV.", "At 633 nm, by axis, ε is 26 + 35i across c and −1.8 + 37i along c. Depending on the polarisation, it reflects 58% across c and 64% along c, a contrast of 6 points.", "Between 0.5 and 5 eV, a small sphere of it in water absorbs with its most prominent peak at 1.24 eV, where its cross-section for each volume is 5.3 μm² per μm³ and ε is 4.5 + 22i for the polarisation that absorbs most. By 5 eV that cross-section has risen further, to 44. The sphere's plasmon needs ε₁ near −3.5 and a small ε₂.", "From 1.93 eV to 2.62 eV, ε₁ is negative for one polarisation and positive for another, and that is the widest of several such stretches. But to count as hyperbolic it has to be larger in size than ε₂ in both, and no such range is 0.05 eV wide. Within that stretch it comes nearest at 2.50 eV, where ε is 7.3 + 44i across c and −4.4 + 28i along c."]}, "run_times": {"this_property": ["r²SCAN single point with independent-particle optics (9 atoms, 588 k-points, 83 bands, k·p interpolation between the k-points): 64 s on 4 vCPUs (AMD EPYC)."]}}